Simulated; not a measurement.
{"formula": "Sc3IrGa5", "space_group": "Amm2", "property": "electric field gradients and quadrupole couplings", "method": {"name": "r²SCAN", "program": "dft", "known_error": "These runs use's own PAW data, which differ from the ground state's."}, "notes": ["The gradients are for atoms at rest. Vzz is the tensor's principal value of largest size. A coupling is the size of eQVzz/h, for the isotope's tabulated quadrupole moment Q (Stone, IAEA, INDC(NDS)-0833, 2021). A site's number counts its element's sites in the structure's order.", "Spin–orbit coupling is left out, which can move the gradients at and beside Ir. In our tests it moved some heavy elements' by next to nothing, and Bi's in Bi₂Se₃ by over half."], "caution": "Some of these results are doubtful; see the notes after them.", "structure": {"cell": {"a": 4.128, "b": 11.831, "c": 6.419}, "sites": [["Sc", "2a", 0, 0, 0], ["Sc", "4d", 0, 0.2125, 0.3284], ["Ir", "2b", 0.5, 0, 0.3056], ["Ga", "2a", 0, 0, 0.5317], ["Ga", "4e", 0.5, 0.1321, 0.6423], ["Ga", "4e", 0.5, 0.1592, 0.0411]], "relaxed_in": "r²SCAN", "starting_structure": "a guess, made by putting other elements into another crystal's structure, and relaxing or resizing it with learned potentials"}, "values": {"sites": {"Sc1": {"Vzz_1e21_V_per_m2": 1.61, "asymmetry": 0.23, "isotope": "45Sc", "quadrupole_coupling_size_MHz": 8.54, "highest_NQR_line_MHz": 1.82}, "Sc2": {"Vzz_1e21_V_per_m2": -3.28, "asymmetry": 0.17, "isotope": "45Sc", "quadrupole_coupling_size_MHz": 17.5, "highest_NQR_line_MHz": 3.73}, "Ir": {"Vzz_1e21_V_per_m2": 3.48, "asymmetry": 0.05, "Vzz_axis": "along c", "isotope": "191Ir", "quadrupole_coupling_size_MHz": 68.7, "highest_NQR_line_MHz": 34.4}, "Ga1": {"Vzz_1e21_V_per_m2": 4.86, "asymmetry": 0.91, "isotope": "69Ga", "quadrupole_coupling_size_MHz": 20.1, "highest_NQR_line_MHz": 11.3}, "Ga2": {"Vzz_1e21_V_per_m2": -4.79, "asymmetry": 0.22, "isotope": "69Ga", "quadrupole_coupling_size_MHz": 19.8, "highest_NQR_line_MHz": 9.98}, "Ga3": {"Vzz_1e21_V_per_m2": 6.18, "asymmetry": 0.5, "isotope": "69Ga", "quadrupole_coupling_size_MHz": 25.6, "highest_NQR_line_MHz": 13.3}}}, "ground_state": {"method": "r²SCAN", "program": "dft", "energy_above_hull_meV_per_atom": 71, "magnetic_order": "none"}, "notes_on_the_results": {"notes": ["By Löwdin's projections in the DFT code, Ir's d orbitals hold 8.10 electrons, and dxy + dx²−y² − (dxz + dyz)/2 − dz² is +0.04, with z along the axis of Vzz. These counts move charge from anions to cations, so they compare only between sites with like neighbours, and to about 0.03 electron. A positive imbalance makes Vzz more positive, but uneven p orbitals, which aren't counted, often outweigh it.", "The gradient at Ir is less sure than the known error says.", "At Sc1, Sc2, Ga1, Ga2 and Ga3, a coarser mesh of k-points may change the gradient by up to a quarter, or by 0.04 × 10²¹ V/m² where it is small.", "Where the asymmetry is near 1, Vzz's sign and axis say little.", "The remaining notes are on the crystal's structure and ground state.", "The crystal lies 71 meV per atom above another structure of this formula, one built by analogy with a form of Lu₃CoGa₅, in space group P-62m."]}, "run_times": {"this_property": ["r²SCAN single point with electric field gradients (9 atoms, 2,560 k-points): 3.9 min on 4 vCPUs (Intel Xeon).", "r²SCAN single point with electric field gradients on a coarser k-mesh as a check (9 atoms, 1,300 k-points): 82 s on 4 vCPUs (Intel Xeon).", "r²SCAN single point (9 atoms, 576 k-points): 46 s on 4 vCPUs (Intel Xeon).", "Together these used 24 vCPU-minutes."]}}